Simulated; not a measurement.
{"film": "amorphous In–Ga–Zn oxide (In:Ga:Zn = 3:2:1)", "defect": "an added H₂ molecule", "series": "H₂ molecules in amorphous In–Ga–Zn oxide (In:Ga:Zn = 3:2:1), from site to site", "method": "Plane-wave PAW DFT in our DFT code, at the one k-point (¼, ¼, ¼) and at the film's own fixed lattice. r²SCAN found the structures, with the middle of a smooth cutoff at 330 eV in the searches and then at 540 eV. HSE06, DD-PBE0 and HISS are single points at those structures, at 510 eV. DD-PBE0 has 1/ε∞ = 0.267 of exact exchange, by the film's calculated ε∞, and HISS is a double range-separated hybrid. An even number of electrons was relaxed without spin, and then tested for a lower magnetic state in r²SCAN, but in the hybrids only at saddles with a narrow gap. \"HSE06, relaxed\" is no single point, but has each structure converged again in HSE06. At each charge DFT relaxed starting structures about the site, and for a full shell that stayed there a learned potential proposed more. The lowest form at the site was taken, which needn't be the lowest in the cell. Where hops were searched, it then settled, step by step, into any lower minimum that it reaches with its electrons kept, either over less than 0.2 eV or, if that minimum is no hop away, by a way no higher than its lowest hop. Values are for the settled form unless they say otherwise. Only intact H₂ was searched, and a split pair may lie lower. Its turning is treated as a harmonic vibration, which is crude in a wide void. A formation energy has the Fermi level at the conduction edge, counts O from ½O₂ and H from ½H₂ at rest, and has Kumagai and Oba's correction for a charge's images. A level (q/q′) is the Fermi level at which those charges tie. Levels are counted from the same method's conduction edge in the perfect cell, with its atoms at rest, so a negative one is in the gap and a positive one in the band. That edge is at Γ, from a 2×2×2 mesh. Electrons that spread over more than a quarter of the atoms are the band's, and give no value. Atoms' shares and charges, lengths and harmonic wavenumbers are r²SCAN's. A free energy adds the ideal gas and three modes for each atom that comes or goes, and no other change in the film's vibrations or edges. To see whether the glass itself had relaxed, each full shell's form was undone, with any missing O put back in the best of up to 25 holes. A form one hop away wasn't, and may include such a gain. It's the end of one of the lowest few hops, and others may end lower. In, Ga and Zn count as bonded to O within 2.65, 2.35 and 2.5 Å, and to H within 2.45, 2.2 and 2.25. A bond to O is broken or made if it passes that by 0.15 Å on both sides. Coordinates are in Å from the O, the vacant site, the H or the middle of two H.", "film's_making": "The film is modelled by 8 cubic, periodic and stoichiometric cells of 174 atoms, with no surface and no hydrogen of their own. A learned potential cooled each from a melt, at 10 K/ps from 1,900 to 700 K, at no pressure. r²SCAN relaxed the cells to zero pressure, though a cube keeps a shear stress of about 1 GPa, and aged them: it put a vacancy (neutral, and +2) or a proton at each O, or a hydride beside each metal atom, relaxed, undid that and relaxed again, and kept any form that was over 0.04 eV lower with no O–O or metal–metal bond. A wider search can still find lower ones. A sputtered or ALD film isn't made so, and its structure may differ.", "known_errors": "At 34 sites r²SCAN's search was repeated with twice the effort and another seed. Of their 60 forms, 49 kept their energy within 0.05 eV. Seven came out lower, by up to 0.4 eV (about 30% of r²SCAN's gap), and four higher, by up to 0.75. Forms in five compositions were relaxed again in cells eight times as large, in r²SCAN at the lower cutoff and with no new search. Some bare vacancies then gave their electrons to the band, and fell by 0.4 to 1.5 eV (30% of r²SCAN's gap or more), so the small cell can hold forms that a film wouldn't. They were all three neutral ones whose filled level lay within 0.3 eV of the conduction edge, three of 13 from there to 0.7, and seven of nine at +1 within 0.6, but none of 13 deeper forms. With electrons kept at the defect, 39 levels moved by 0.05 eV (root mean square; 4% of that gap), and 81 formation energies by 0.06, but 20 others, in which more than five atoms move over 0.5 Å, by 0.18 (15%). At the same structures, 16 r²SCAN levels differed in VASP by 0.04 eV, and 40 formation energies by 0.07 (root mean squares; 3 and 5% of the gap). From each method's conduction edge, 29 levels lay on average 0.57 eV higher in r²SCAN than in the RPA with G₀W₀'s edge, and 0.40 higher in HSE06 (19 and 14% of G₀W₀'s gap). DD-PBE0's and HISS's differed from the RPA's by 2 and 5% of it (root mean squares), though their gaps are 17% wider.", "lab_check": "We found no measured energy of H₂ in such a film, so that is unchecked. In crystalline ZnO, r²SCAN's harmonic H–H stretch was 1.4% under the one that measured lines imply.", "cell": {"atoms": "In36 Ga24 Zn12 O102", "side_Å": 13.08, "film's_density_g/cm³": 6.15}, "site": "cell 2, site 89, an O that was chosen beside its cell's widest void", "cell's_gap_eV": {"r²SCAN": 1.1, "HSE06": 2.18, "DD-PBE0": 3.04, "HISS": 3.07, "HSE06, relaxed": 2.29}, "charges": [{"charge": "0", "starting_structures": "33", "hydrogen_is": "H₂", "hydrogen": [{"nearest_O_Å": 2.511, "other_H_Å": 0.747, "Bader_charge_e": -0.02}, {"nearest_O_Å": 2.629, "other_H_Å": 0.747, "Bader_charge_e": 0.0}], "from_the_chosen_site_Å": 2.79, "film's_change": {"furthest_move": "O by 0.09 Å"}, "atoms_within_3.5_Å_xyz": "H 0.35 0.12 -0.06; H -0.35 -0.12 0.06; O -1.13 -1.79 1.93; O 2.78 0.18 -0.67; O 0.20 1.25 -2.60; O -2.38 -1.47 -1.08; O 2.02 1.72 1.60; Ga -0.26 2.66 -1.57; O -0.17 0.77 3.03; O 1.77 -2.03 -1.74; O -0.50 3.18 0.23; In 1.80 -0.02 2.69; Zn -2.17 -2.51 0.53; In 2.18 -0.14 -2.59; In 0.24 2.67 2.18; O 2.36 -1.82 1.79", "H's_wavenumbers_cm⁻¹": [4331, 439, 357, 324, 230, 177], "formation_energy_eV": {"r²SCAN": -0.01, "HSE06": 0.08, "DD-PBE0": 0.07, "HISS": 0.03, "HSE06, relaxed": 0.08}, "a_lower_form_one_hop_away": {"hop": "from H₂ to one H on metal and a hydroxyl", "barrier_in_r²SCAN_eV": 0.42, "formation_energy_eV": {"r²SCAN": -0.23, "HSE06": -0.18, "DD-PBE0": -0.2, "HISS": -0.24, "HSE06, relaxed": -0.17}}, "to_add_for_a_free_energy_eV": {"for its H, against 0.05 bar of H₂": {"100 °C": 0.53, "250 °C": 0.72, "400 °C": 0.91}}}], "note_on_the_runs": "A run of rough relaxations has up to four, with the time of all and the steps of the longest.", "run_times": ["rough r²SCAN relaxations of a search, in our DFT code, 11 runs (174 to 176 atoms): 48 to 715 s each on 8 vCPUs (AMD EPYC, Intel Xeon).", "relaxations with a learned potential, and not DFT (176 atoms): 7 s on one shared H100.", "r²SCAN relaxation and single point, in our DFT code, 2 runs (174 to 176 atoms): 153 to 163 s each on 8 vCPUs (AMD EPYC).", "single points in HSE06, DD-PBE0, HISS, with the search for lower states, in our DFT code, 2 runs (174 to 176 atoms): 39 to 42 s each on one H200.", "HSE06 relaxation and single point, in our DFT code, 2 runs (174 to 176 atoms): 20 to 23 s each on one H200.", "r²SCAN force constants by finite differences, in our DFT code (176 atoms): 266 s on 8 vCPUs (AMD EPYC).", "the molecule H₂ in each method, in our DFT code (2 atoms): 179 s on 8 vCPUs (AMD EPYC).", "single points in r²SCAN, HSE06, DD-PBE0, HISS, with the search for lower states, in our DFT code (174 atoms): 122 s on one H200.", "single points in HSE06, with the search for lower states, in our DFT code (174 atoms): 36 s on one H200."]}